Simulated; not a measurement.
{"step": "N–H + H on an anion → bare N + H₂, in a cell of charge +1", "site": "a dangling bond on N, backed by two Si", "place": "4.1 Å into the amorphous Si₃N₄ from interface 2, Si(001) under Si₃N₄", "stack": "Si₃N₄ on Si(001)", "series": ["the step X–H + H on an anion → bare X + H₂, in a cell of charge +1 (X is the site's own atom), at the dangling bonds in a stack of Si₃N₄ on Si(001)"], "model": "The clean cell has 253 atoms and is 11.5 × 11.5 Å in the plane. It repeats 19 Å of Si and 10 Å of amorphous Si₃N₄, with no vacuum. In the plane the Si has r²SCAN's lattice constant (a = 5.444 Å). The film is one small network of about 2.9 g/cm³, which stands in for the glass. 12% of its atoms are H, which its band edges and permittivity leave out. The channel's atoms with one, two and three bonds to N number 1, 6 and 2 at interface 1, and 2, 5 and 3 at interface 2. The cell has one twofold N atom and one fourfold N atom. The cell is one of 48 networks that were annealed by switching bonds under a model of springs, with 18 H atoms on chosen sorts of site. The learned potential PET-MAD relaxed the lowest, and r²SCAN chose among eight for a low energy, a clean gap, a small field in the channel and a usual density. The cell was aged until 47 anneals and pushes with PET-MAD proposed nothing that r²SCAN put 0.01 eV lower. r²SCAN then relaxed its atoms and its period. A real interface has many local structures, and this is only one.", "method": "Plane-wave PAW DFT in our DFT code, with waves that fade out about a cutoff of 510 eV and end at 561, the one k-point (¼, ¼, ¼) and 0.01 eV of Gaussian smearing. A model of springs sketched routes for this step, with its possible partners and the sides from which they meet. PET-MAD and another learned potential followed those, and proposed 5 routes. The meta-GGA r²SCAN took a single point at each one's top, and relaxed the ends of each, with all atoms free in a fixed lattice. It ran a climbing-image nudged elastic band of five inner images on 3 of them, and the one with about the lowest top is given, with a preference for the named bonds and for low ends. The values in the screened hybrid HSE06 and the double range-separated hybrid HISS are single points on r²SCAN's structures. A charge's periodic images are removed by this study's own solution of Komsa and Pasquarello's model for layered dielectrics. A band edge is the bulk's in the same functional, lined up by the potential in its layer. Every functional's start, top and end were solved with a search for lower electronic states. This is one step at one site of one model, and another mechanism can be lower. The energies have no vibrations, tunnelling or temperature.", "known_errors": "Against 10 measured activation energies of H₂'s reaction with dangling bonds and of the H's loss, with zero-point terms, HSE06 was 0.35 eV off on average (16% of their size). That missed our marks, but beat predicting no change between like cases. The others' mean misses were: HISS 0.36 eV (17%), r²SCAN 0.39 eV (18%). At the Si and Ge of a channel, its barriers counted from H₂ in the gas were on average 0.33 eV too low (21%), and its energies to free an H atom 0.48 eV too high (18%). Some of the measured barriers count from H₂ dissolved in the oxide, which could move that first error by 0.1 eV (6%) either way. Those are all in Si, SiGe, SiC or SiO₂, and no other material's, passivant's or step's energy was checked. This stack's HSE06 barrier for holes from Si into amorphous Si₃N₄, as a mean over its interfaces, is 0.43 eV (23%) under the median of 5 laboratories' measurements. This stack's HSE06 barrier for electrons from the valence edge of Si into amorphous Si₃N₄, as a mean over its interfaces, is 0.20 eV (6%) under one laboratory's measurement. At the nitride's K centre (a dangling bond on Si with three N behind it), HSE06 had the neutral's spin on that Si, as measured, at 6 of 6 sites, and the measured negative U at 2 of 6 sites (with no value at 1). The mean of its two levels was 1.22 eV too low (27% of the gap). This is no independent check. In 162 cases drawn at random, a wider search from another seed found a top over 0.1 eV lower in r²SCAN for 11, by up to 1.05 eV (65% of its barrier). In 124 cases, VASP's r²SCAN barrier on the same structures differed by 0.01 eV on average (0.9%).", "notes": ["In r²SCAN the path passes a well of at least 0.70 eV, so it is more than one step, and only one of its tops was climbed.", "The hybrids' values are single points on r²SCAN's path.", "In r²SCAN another route's start, with the reactants placed otherwise, lies 0.20 eV under this one's, so the barrier from there is that much higher.", "In HSE06, HISS and r²SCAN the top has two holes in the stack's own bands, or on atoms further from the site. Its energy then may depend on this thin cell, so no barrier or reaction energy uses it.", "In HSE06, HISS and r²SCAN the end has two holes in the stack's own bands, or on atoms further from the site. Its energy then may depend on this thin cell, so no barrier or reaction energy uses it."], "conventions": "The reaction energy is the end's less the start's. Each is this route's own local minimum, with the reactants or the products side by side, and their lowest form can lie well under it. Atoms keep their numbers in the clean stack, but for added ones and the site's own H, which follow those, and z runs across the layers. Each near atom is given in one periodic image, so a bond may cross the cell's edge. An IAO charge is an atom's charge in our DFT code's intrinsic atomic orbitals. This thin cell's gap is wider than the bulk's, so it can hold a carrier on atoms that it would leave in a thick layer.", "bonds_in_r²SCAN": {"broken": ["N137–H254", "N210–H255"], "formed": ["H254–H255"]}, "paths": {"r²SCAN": {"distance_along_it_angstrom": [0.0, 2.35, 4.23, 6.09, 7.17, 8.94, 10.09], "uncorrected_energy_eV": [0.0, 0.37, 2.24, 2.64, 1.93, 3.36, 2.73], "lengths_angstrom": {"N137–H254": [1.02, 1.0, 1.01, 1.01, 1.01, 1.41, 2.34], "N210–H255": [1.07, 2.17, 3.32, 2.94, 3.2, 2.93, 2.75], "H254–H255": [2.12, 3.52, 3.25, 2.15, 2.77, 1.01, 0.74]}}}, "hydrogen's_vibrations_in_r²SCAN": {"moving_atoms_with_all_others_held": ["H254", "H255"], "harmonic_modes_per_cm": {"start": [652, 1019, 1088, 1315, 2470, 3332], "top": ["1044i", 698, 919, 1267, 1401, 1560], "end": [279, 352, 426, 618, 812, 4319]}, "zero_point_energy_to_add_eV": {"barrier": {"H": -0.25, "D": -0.177}, "reverse_barrier": {"H": -0.06, "D": -0.042}, "reaction_energy": {"H": -0.19, "D": -0.135}}}, "electrons_in_HSE06": {"gap of Si, eV": 1.13, "start": {"iao_charges": {"H254": 0.32, "H255": 0.32, "N137": -0.99, "N210": -1.01}}, "top": {"iao_charges": {"H254": 0.19, "H255": -0.25, "N137": -1.07, "N210": -1.14}, "hirshfeld_spins": {"N247": 0.09, "Si16": 0.07, "Si17": 0.05, "Si7": 0.04}}, "end": {"iao_charges": {"H254": 0.03, "H255": -0.02, "N137": -1.16, "N210": -1.14}, "hirshfeld_spins": {"N247": 0.06, "Si16": 0.04, "Si17": 0.03, "Si7": 0.03}}}, "ends_in_r²SCAN": {"start": [{"atom": "H254", "bonds_angstrom": {"N137": 1.019}}, {"atom": "H255", "bonds_angstrom": {"N210": 1.068}}, {"atom": "N137", "bonds_angstrom": {"H254": 1.019, "Si156": 1.703, "Si180": 1.749}, "bond_angles_degrees": [106.0, 113.2, 118.7]}, {"atom": "N210", "bonds_angstrom": {"H255": 1.068, "Si173": 1.757, "Si172": 1.778, "Si123": 1.789}, "bond_angles_degrees": [87.0, 103.6, 105.0, 114.9, 115.9, 129.9]}], "end": [{"atom": "H254", "bonds_angstrom": {"H255": 0.743}}, {"atom": "H255", "bonds_angstrom": {"H254": 0.743}}, {"atom": "N137", "bonds_angstrom": {"Si156": 1.62, "Si180": 1.636}, "bond_angles_degrees": [117.3]}, {"atom": "N210", "bonds_angstrom": {"Si173": 1.669, "Si123": 1.693, "Si172": 1.703}, "bond_angles_degrees": [89.9, 125.8, 132.9]}]}, "near_atoms_in_r²SCAN_angstrom": {"start": {"H255": [0.2, -1.92, -1.21], "H254": [0.85, -1.49, -3.18], "Si187": [-0.13, 2.14, -0.08], "H132": [0.39, -0.47, 2.07], "N207": [1.18, 1.52, -1.0], "N137": [1.09, -1.1, -2.27], "N252": [-1.69, 1.5, -0.8], "N131": [0.12, -1.42, 1.84], "Si156": [0.86, 0.59, -2.41], "Si173": [1.18, -2.28, 0.82], "N210": [0.13, -2.73, -0.52], "N249": [2.54, -1.51, 0.09], "Si180": [2.61, -1.69, -1.64], "N202": [-2.7, -2.05, -0.32], "Si123": [-1.53, -3.22, -0.08], "N204": [2.17, 1.22, -3.24], "H124": [-1.31, -3.67, 1.29], "Si172": [0.18, -4.17, -1.56], "N246": [1.78, -3.69, 1.55], "N197": [2.82, -3.36, -1.99], "N221": [-1.51, -4.37, -1.3], "N240": [0.57, -3.82, -3.16], "N226": [-0.84, -1.83, -5.07], "Si168": [-0.57, -3.44, -4.34], "Si177": [2.27, -3.79, -3.54], "N237": [1.02, -5.39, -0.82], "N218": [1.5, -0.54, -5.51], "N230": [2.83, -2.49, -4.53]}, "top, those over 0.1 Å from the start": {"H255": [0.0, 0.0, 0.0], "H254": [0.37, -0.55, -0.75], "Si187": [-0.08, 1.95, -0.1], "H132": [0.25, -0.57, 1.91], "N207": [1.23, 1.64, -1.12], "N137": [0.97, -1.01, -1.95], "N131": [0.23, -1.57, 2.07], "Si173": [1.18, -2.4, 0.89], "N210": [0.13, -2.91, -0.31], "N249": [2.56, -1.61, 0.22], "Si180": [2.46, -1.64, -1.54], "N202": [-2.69, -1.96, -0.38], "H124": [-1.79, -3.63, 1.26], "N246": [1.84, -3.79, 1.64]}, "end, those over 0.1 Å from the start": {"H255": [-0.64, -0.27, 0.17], "H254": [-0.14, -0.51, -0.33], "N131": [0.26, -1.57, 2.08], "Si156": [0.85, 0.44, -2.44], "N210": [0.12, -2.87, -0.33], "N249": [2.55, -1.58, 0.16], "Si180": [2.47, -1.66, -1.62], "H124": [-1.74, -3.64, 1.27], "N246": [1.85, -3.76, 1.61]}}, "other_routes_in_r²SCAN": ["Its top lies 0.36 eV under the given one's, and in it N137–H254 doesn't change as named and H254–H255 doesn't change as named.", "Its top lies 0.00 eV over the given one's."], "run_times": ["r²SCAN relaxation in our DFT code (253 atoms): 48 s on 16 vCPUs (AMD EPYC).", "r²SCAN single point with a search for lower states in our DFT code, 4 runs (253 to 254 atoms): 81 to 636 s each on 16 vCPUs (AMD EPYC, Intel Xeon).", "sketches of the reaction's routes from a model of springs: 4 s on 2 vCPUs (AMD EPYC).", "searches for saddles and their ends with a learned potential, and not DFT (254 atoms): 116 s on one shared H100.", "r²SCAN single point in our DFT code, 5 runs (254 atoms): 41 to 219 s each on 16 vCPUs (AMD EPYC, Intel Xeon).", "r²SCAN relaxation of a reaction's end in our DFT code, 11 runs (252 to 254 atoms): 125 to 501 s each on 16 vCPUs (AMD EPYC, AMD EPYC 9755, Intel Xeon, Intel Xeon 6975P-C, Intel Xeon Platinum 8488C).", "search of the reaction's routes with the learned potential PET-MAD (254 atoms): 971 s on 16 vCPUs (AMD EPYC).", "r²SCAN elastic band in our DFT code, 3 runs (254 atoms): 1,148 to 3,936 s each on 16 vCPUs (AMD EPYC 9755, Intel Xeon, Intel Xeon 6975P-C).", "r²SCAN single point with a search for lower states in our DFT code (252 atoms): 15 s on one H100.", "HSE06 single point with a search for lower states in our DFT code, 4 runs (252 to 254 atoms): 33 to 82 s each on one H100.", "HSE06 single point with a search for lower states in our DFT code (253 atoms): 26 s on one H200.", "HISS single point with a search for lower states in our DFT code, 4 runs (252 to 254 atoms): 47 to 111 s each on one H100.", "HISS single point with a search for lower states in our DFT code (253 atoms): 42 s on one H200.", "r²SCAN displacements of hydrogen in our DFT code, 3 runs (254 atoms): 246 to 831 s each on 16 vCPUs (AMD EPYC, Intel Xeon)."]}